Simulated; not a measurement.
{"material": "amorphous SiO₂/largely crystalline HfO₂ with an oxide layer of 75% Nb and 25% Y", "family": "dipole layers between amorphous silica and largely crystalline hafnia", "design": {"dopant": "Y", "codopant": "Nb", "share": 75}, "added_cations_1e14_per_cm2": {"Nb": 5.44, "Y": 1.81}, "method": "Learned potentials made this structure. NEP89 quenched the two films, and PET-MAD relaxed them, and then, with every mass set to 25 u, melted the middle of the stack at 5000 K, held it at 3200 K for 4.5 ps, cooled it to 1400 K in 9 ps and then to 100 K, and relaxed it. r²SCAN at 500 eV (PAW, Γ point, dipole correction) then relaxed it for up to 12 steps, towards 0.12 eV/Å. Atoms tagged 0 stayed where the potentials put them, and those tagged 2 moved as one body. The undoped stacks' and crystalline oxides' values were calculated beforehand in the DFT code, with the same PAW files. A threshold shift is the vacuum step of a blank, which is the same stack with a layer of HfO₂, less this stack's.", "check_against_measurements": "This method missed its check: for six elements, differences between mean shifts were 0.32 V off, where 0.25 was allowed and predicting no change gives 0.44. That supports a large change's direction, and not its size. The other quantities are unchecked. No measured shift was compared for Nb. Measured with Y alone, in other stacks: −0.14 V for 0.1 nm of its oxide, and −0.22 V for 0.7 nm (Zheng et al., IEEE Transactions on Electron Devices, 2022).", "limits": "There is no silicon channel, gate metal or fixed charge, and the layer was put at the interface by hand. The potentials have no explicit long-range electrostatics. PET-MAD's energies favour large dipoles more than r²SCAN's do, so it probably exaggerates differences between layers. The slab's free faces can set its gap. The melt's height is fixed by an assumed volume for each oxide, which the added thickness mostly repeats.", "note": "This is one small glass. Its step scatters from glass to glass by 0.6 to 1.2 V, depending on the layer, so only the mean of many is a prediction. A state's shares are as the DFT code divides it among the atoms, and another division would give other shares.", "zero_of_the_shifts": "The blank only adds HfO₂ to HfO₂, which should shift nothing, yet its vacuum step lies 0.26 ± 0.05 V from that of the stack with no layer, for an unknown cause. So the zero of these shifts is unsure by about that much, and those from the blank were mostly more negative than the measured ones. This layer's mean shift is negative from the blank and positive from the stack with no layer, so the calculation doesn't show which way it moves a threshold.", "threshold_shift_of_all_cells_V": {"mean": -0.268, "standard_error": 0.062, "cells": 126, "mean_from_the_stack_with_no_layer": 0.007}, "r2SCAN": {"vacuum_step_hafnia_less_silica_eV": -1.203, "slab_gap_eV": 3.591, "highest_filled_state_shares": {"O": 0.96, "Si": 0.0, "Hf": 0.04, "Y": 0.0, "Nb": 0.0}, "lowest_empty_state_shares": {"O": 0.32, "Si": 0.0, "Hf": 0.07, "Y": 0.0, "Nb": 0.6}, "threshold_shift_V": -0.356, "largest_force_left_eV_per_angstrom": 0.109, "dopants": {"Nb": {"effective_coordination_number": 5.11, "oxygen_bond_angstrom": 1.94, "share_of_its_oxygens_on_Si": 0.1, "share_of_its_oxygens_on_Hf": 0.83}, "Y": {"effective_coordination_number": 5.22, "oxygen_bond_angstrom": 2.243, "share_of_its_oxygens_on_Si": 0.18, "share_of_its_oxygens_on_Hf": 0.73}}, "Si_O_Si_bridges": 45, "oxygens_on_one_Si": 6, "O_O_bonds": 0}, "structure_from_the_learned_potentials": {"cell_angstrom": [10.5, 10.5, 30.0], "elements": "O O Si O O O O Si Si O O Si O O O Si O O Si Si Si O O Si O O O Si O O Si Si O O O O O Si Si O O O Si Si O O Si O O Si O O O O O O O O O Si O Si Si O O O O Si Si O O Si O Hf O Hf O Hf Hf O O Hf Hf O O O O Hf O O O O O O O Hf O Hf O Hf O Hf O O Hf O O Hf O O O Hf O Hf O O O O O Hf O O O Hf O O O O Hf Hf O Hf Hf Hf O O O Hf O O O O O Hf O Y O O O O Nb Y Nb Nb Nb O O O O O O O O O Nb O O Nb O O", "tags": "01110100010100111001001000001100110001001010111011101010000110101111011111221112112122221122211211111212211122222222111112111212122112122221122211111111111111111111111111", "positions_angstrom": [[2.293, 9.936, 7.426], [7.84, 0.591, 10.113], [3.609, 6.278, 11.684], [3.335, 4.751, 11.238], [10.026, 10.475, 7.632], [9.456, 8.911, 11.424], [7.614, 9.796, 6.323], [3.198, 8.731, 6.832], [0.568, 2.601, 8.9], [3.353, 1.186, 12.51], [9.346, 1.275, 5.535], [1.979, 0.83, 13.293], [1.461, 1.271, 8.907], [9.196, 4.045, 5.666], [5.447, 2.735, 12.13], [6.286, 6.209, 10.09], [7.702, 7.979, 13.18], [6.15, 9.936, 8.478], [1.002, 10.329, 8.326], [6.742, 3.702, 11.94], [3.392, 6.002, 7.708], [3.493, 7.612, 7.985], [9.751, 6.597, 12.325], [0.441, 7.893, 6.032], [5.853, 1.203, 6.517], [0.282, 7.858, 7.673], [1.754, 5.787, 7.775], [6.083, 5.442, 6.974], [7.543, 7.114, 10.673], [5.24, 0.422, 10.833], [0.398, 6.431, 8.484], [9.341, 2.633, 6.455], [6.474, 4.703, 10.664], [3.693, 2.449, 10.189], [2.081, 8.043, 5.76], [0.166, 2.857, 7.358], [4.703, 9.292, 6.35], [3.112, 3.905, 9.872], [6.062, 10.117, 6.862], [10.09, 9.16, 5.451], [10.317, 4.173, 14.776], [6.029, 2.026, 8.978], [0.921, 3.764, 13.641], [9.2, 10.286, 6.226], [0.82, 9.568, 9.792], [1.54, 3.743, 9.52], [0.181, 9.956, 11.252], [9.614, 5.577, 7.888], [10.002, 0.909, 11.403], [4.419, 1.705, 11.438], [9.651, 2.652, 9.657], [6.267, 6.156, 8.417], [2.255, 4.205, 14.518], [4.55, 5.86, 6.507], [1.276, 10.081, 12.466], [10.116, 6.56, 5.52], [7.469, 5.895, 6.201], [5.995, 3.833, 6.978], [8.076, 2.392, 7.435], [6.306, 0.562, 9.631], [2.287, 0.448, 14.824], [9.087, 5.544, 6.312], [8.833, 1.738, 10.698], [3.85, 4.76, 8.678], [2.079, 6.921, 11.739], [0.811, 4.64, 12.281], [4.848, 6.803, 10.744], [0.636, 6.119, 11.627], [6.465, 2.39, 7.46], [8.017, 2.737, 11.64], [0.324, 6.309, 10.051], [8.569, 7.64, 11.854], [3.255, 1.935, 20.387], [6.319, 2.548, 18.226], [4.688, 0.383, 22.54], [8.18, 1.645, 24.119], [7.058, 4.493, 13.276], [2.229, 7.427, 17.567], [1.595, 0.489, 16.759], [6.426, 2.796, 24.548], [9.792, 1.745, 20.442], [5.764, 5.955, 16.851], [9.926, 4.231, 23.016], [2.66, 4.733, 17.877], [4.687, 5.633, 22.534], [9.933, 0.354, 24.493], [1.176, 0.388, 22.535], [4.682, 6.892, 24.116], [3.004, 4.662, 20.845], [8.326, 1.653, 18.397], [9.935, 8.046, 24.546], [8.183, 8.361, 22.733], [4.684, 8.36, 22.727], [6.352, 1.592, 20.07], [6.468, 4.427, 20.974], [4.68, 1.645, 24.119], [9.91, 3.049, 17.148], [6.428, 8.238, 19.217], [8.132, 9.533, 18.909], [4.89, 5.468, 20.415], [10.22, 0.292, 16.432], [1.177, 1.646, 24.118], [2.718, 9.301, 17.015], [1.177, 3.112, 22.726], [1.179, 6.896, 24.113], [2.864, 9.972, 20.938], [8.043, 4.086, 19.122], [8.142, 5.66, 20.454], [6.436, 0.355, 24.49], [4.68, 3.107, 22.724], [2.929, 5.603, 24.478], [9.932, 9.483, 23.019], [8.175, 5.638, 22.535], [2.928, 4.226, 23.014], [8.177, 3.112, 22.728], [1.171, 5.636, 22.533], [5.196, 6.531, 18.7], [0.34, 8.199, 17.938], [4.87, 9.499, 18.887], [0.981, 4.266, 16.682], [2.23, 6.94, 19.467], [2.93, 8.043, 24.544], [6.724, 4.114, 16.926], [4.617, 0.341, 20.377], [1.246, 3.088, 19.576], [6.43, 5.603, 24.492], [10.062, 6.9, 20.552], [6.43, 8.045, 24.549], [1.379, 1.047, 20.532], [6.435, 9.478, 23.022], [8.188, 0.388, 22.537], [1.187, 5.421, 20.243], [8.111, 0.524, 20.325], [6.428, 4.23, 23.018], [0.135, 5.054, 18.42], [9.927, 2.797, 24.546], [2.93, 0.354, 24.486], [8.181, 6.893, 24.12], [2.929, 2.795, 24.544], [6.311, 8.142, 17.032], [9.87, 4.412, 20.869], [1.182, 8.363, 22.722], [9.926, 5.604, 24.488], [2.933, 9.479, 23.019], [1.584, 6.219, 16.004], [8.065, 4.237, 15.073], [4.33, 1.617, 18.046], [6.447, 6.926, 20.771], [8.195, 7.043, 18.895], [5.464, 9.044, 14.702], [3.122, 3.031, 18.677], [4.864, 9.886, 16.717], [9.688, 8.298, 19.348], [8.43, 0.871, 16.426], [9.689, 3.191, 19.05], [4.86, 3.888, 18.993], [4.69, 4.755, 15.527], [2.063, 2.494, 16.986], [8.258, 2.033, 15.1], [6.471, 0.943, 16.903], [6.455, 9.673, 20.897], [4.0, 6.374, 13.273], [9.894, 9.644, 20.771], [3.957, 7.022, 16.3], [7.053, 8.266, 14.957], [8.107, 9.66, 15.573], [1.304, 0.418, 18.743], [3.338, 5.77, 14.939], [1.05, 2.2, 13.298], [7.207, 6.364, 15.472]]}, "structure_after_r2SCAN": {"cell_angstrom": [10.5, 10.5, 30.0], "elements": "O O Si O O O O Si Si O O Si O O O Si O O Si Si Si O O Si O O O Si O O Si Si O O O O O Si Si O O O Si Si O O Si O O Si O O O O O O O O O Si O Si Si O O O O Si Si O O Si O Hf O Hf O Hf Hf O O Hf Hf O O O O Hf O O O O O O O Hf O Hf O Hf O Hf O O Hf O O Hf O O O Hf O Hf O O O O O Hf O O O Hf O O O O Hf Hf O Hf Hf Hf O O O Hf O O O O O Hf O Y O O O O Nb Y Nb Nb Nb O O O O O O O O O Nb O O Nb O O", "tags": "01110100010100111001001000001100110001001010111011101010000110101111011111221112112122221122211211111212211122222222111112111212122112122221122211111111111111111111111111", "positions_angstrom": [[2.293, 9.936, 7.426], [7.885, 0.559, 10.037], [3.687, 6.23, 11.662], [3.386, 4.71, 11.218], [10.026, 10.475, 7.632], [9.502, 8.829, 11.357], [7.614, 9.796, 6.323], [3.198, 8.731, 6.832], [0.568, 2.601, 8.9], [3.383, 1.126, 12.437], [9.346, 1.275, 5.535], [2.018, 0.763, 13.21], [1.461, 1.271, 8.907], [9.196, 4.045, 5.666], [5.441, 2.733, 12.107], [6.335, 6.157, 10.069], [7.74, 7.893, 13.086], [6.15, 9.936, 8.478], [1.002, 10.329, 8.326], [6.757, 3.658, 11.884], [3.392, 6.002, 7.708], [3.493, 7.612, 7.985], [9.828, 6.541, 12.324], [0.441, 7.893, 6.032], [5.853, 1.203, 6.517], [0.282, 7.858, 7.673], [1.754, 5.787, 7.775], [6.083, 5.442, 6.974], [7.634, 7.013, 10.615], [5.298, 0.41, 10.833], [0.398, 6.431, 8.484], [9.341, 2.633, 6.455], [6.503, 4.632, 10.592], [3.709, 2.416, 10.144], [2.081, 8.043, 5.76], [0.166, 2.857, 7.358], [4.703, 9.292, 6.35], [3.128, 3.878, 9.854], [6.062, 10.117, 6.862], [10.09, 9.16, 5.451], [10.548, 4.092, 14.806], [6.029, 2.026, 8.978], [1.087, 3.689, 13.607], [9.2, 10.286, 6.226], [0.856, 9.538, 9.763], [1.551, 3.732, 9.52], [0.201, 9.898, 11.216], [9.614, 5.577, 7.888], [10.008, 0.842, 11.382], [4.447, 1.684, 11.395], [9.666, 2.646, 9.676], [6.267, 6.156, 8.417], [2.482, 4.023, 14.425], [4.55, 5.86, 6.507], [1.301, 10.011, 12.418], [10.116, 6.56, 5.52], [7.469, 5.895, 6.201], [5.995, 3.833, 6.978], [8.076, 2.392, 7.435], [6.336, 0.56, 9.616], [2.355, 0.392, 14.726], [9.087, 5.544, 6.312], [8.855, 1.688, 10.678], [3.85, 4.76, 8.678], [2.161, 6.88, 11.734], [0.899, 4.601, 12.282], [4.914, 6.767, 10.716], [0.718, 6.078, 11.623], [6.465, 2.39, 7.46], [8.007, 2.648, 11.626], [0.376, 6.294, 10.052], [8.634, 7.551, 11.8], [3.565, 1.698, 20.344], [6.724, 2.382, 18.181], [5.039, 0.078, 22.377], [8.531, 1.34, 23.956], [7.127, 4.463, 13.194], [2.574, 7.313, 17.471], [1.786, 0.318, 16.659], [6.777, 2.491, 24.385], [10.122, 1.456, 20.389], [6.053, 5.75, 16.733], [10.277, 3.926, 22.854], [2.852, 4.518, 18.003], [5.039, 5.328, 22.371], [10.284, 0.049, 24.33], [1.528, 0.083, 22.372], [5.033, 6.587, 23.953], [3.364, 4.368, 20.662], [8.699, 1.362, 18.306], [10.287, 7.741, 24.383], [8.535, 8.056, 22.57], [5.036, 8.055, 22.564], [6.742, 1.342, 19.983], [6.804, 4.15, 20.798], [5.032, 1.34, 23.956], [10.477, 2.493, 17.077], [6.762, 7.99, 19.087], [8.477, 9.246, 18.763], [5.245, 5.23, 20.276], [10.449, -0.131, 16.277], [1.529, 1.341, 23.955], [3.008, 9.209, 16.877], [1.528, 2.807, 22.563], [1.53, 6.591, 23.95], [3.215, 9.721, 20.758], [8.384, 3.746, 18.986], [8.501, 5.366, 20.28], [6.788, 0.05, 24.328], [5.031, 2.802, 22.561], [3.281, 5.298, 24.315], [10.284, 9.178, 22.856], [8.527, 5.333, 22.372], [3.28, 3.921, 22.851], [8.529, 2.806, 22.565], [1.523, 5.331, 22.37], [5.486, 6.332, 18.578], [0.637, 7.932, 17.735], [5.168, 9.215, 18.778], [1.327, 3.988, 16.64], [2.503, 6.76, 19.348], [3.281, 7.738, 24.381], [7.073, 3.966, 16.807], [4.964, 0.127, 20.2], [1.571, 2.797, 19.491], [6.782, 5.298, 24.329], [10.385, 6.585, 20.359], [6.781, 7.74, 24.386], [1.718, 0.761, 20.426], [6.787, 9.173, 22.859], [8.539, 0.083, 22.374], [1.548, 5.126, 20.01], [8.456, 0.215, 20.2], [6.78, 3.925, 22.855], [0.336, 4.7, 18.265], [10.279, 2.492, 24.383], [3.281, 0.049, 24.323], [8.533, 6.588, 23.957], [3.28, 2.49, 24.381], [6.618, 8.004, 16.927], [10.22, 4.115, 20.706], [1.534, 8.058, 22.559], [10.278, 5.299, 24.325], [3.284, 9.174, 22.856], [1.921, 5.987, 16.006], [8.276, 4.154, 14.898], [4.739, 1.302, 18.165], [6.81, 6.653, 20.628], [8.512, 6.752, 18.725], [5.593, 8.958, 14.674], [3.475, 2.784, 18.666], [5.178, 9.84, 16.688], [10.018, 8.005, 19.175], [8.793, 0.746, 16.271], [10.048, 2.824, 18.956], [5.205, 3.695, 18.811], [4.9, 4.523, 15.504], [2.57, 2.274, 16.946], [8.677, 1.963, 14.982], [6.829, 0.901, 16.771], [6.794, 9.402, 20.736], [4.15, 6.271, 13.224], [10.226, 9.327, 20.618], [4.255, 6.846, 16.207], [7.188, 8.182, 14.887], [8.236, 9.626, 15.35], [1.498, 0.174, 18.636], [3.586, 5.586, 14.89], [1.095, 2.135, 13.204], [7.405, 6.231, 15.33]]}, "run_times": ["melt and quench of 2 cells with the learned potential PET-MAD, 64 runs (170 atoms): 3,307 to 7,091 s each on 4 vCPUs (AMD EPYC, Intel Xeon).", "r²SCAN relaxation, 127 runs (170 atoms): 112 to 1,051 s each on 16 vCPUs (AMD EPYC, Intel Xeon).", "HSE06 single point, 4 runs (170 atoms): 429 to 949 s each on 16 vCPUs (AMD EPYC, Intel Xeon)."]}